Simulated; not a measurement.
{"formula": "MgZrPt2Sb2", "space_group": "I-42d", "property": "infrared spectrum", "method": {"name": "r²SCAN, from the harmonic vibrations at Γ and the Born charges", "program": "dft", "known_error": "In our tests of r²SCAN on 200 measured infrared and Raman lines of 41 crystals, half of the frequencies were within 1.6% and nine in ten within 7%, soft ones worst, but no intensity was compared with a measurement."}, "notes": ["By symmetry, the optical modes are 2A1 + 4B1, seen in Raman spectra alone; 4B2 + 10E, seen in both Raman and infrared spectra; and 3A2, seen in neither.", "Only a few kinds of bond are examined in naming a mode's motion, so it may also stretch others.", "The lines are at their harmonic, transverse frequencies. Stability away from Γ wasn't calculated. Intensities are areas, averaged over directions and for a mole of the formula as it's written. A relative one has the largest as 100, and is null where symmetry forbids the line. Brackets give the direction of the field that is absorbed. Only the main shares of the kinetic energy are given.", "The remaining notes are on the crystal's structure and ground state.", "The ground state's two gaps alone don't show whether spin–orbit coupling has inverted the bands.", "With spin–orbit coupling a gap in r²SCAN is usually too narrow, unless the bands are inverted, so it needn't be nearer the real one than the gap without."], "caution": "Some of these results are doubtful; see the notes after them.", "values": {"infrared_active_lines": 14, "strongest_line_cm-1": 209, "its_intensity_km_per_mol": 256, "total_intensity_km_per_mol": 1021, "highest_polar_longitudinal_frequency_cm-1": 244, "lines": [{"frequency_cm-1": 91, "symmetry": "E (⊥ c)", "relative_intensity": 0, "raman_active": true, "kinetic_energy": "Pt 80%, Sb 20%"}, {"frequency_cm-1": 93, "symmetry": "E (⊥ c)", "relative_intensity": 0, "raman_active": true, "kinetic_energy": "Pt 86%"}, {"frequency_cm-1": 104, "symmetry": "A2", "relative_intensity": null, "raman_active": false, "kinetic_energy": "Pt 80%, Sb 20%"}, {"frequency_cm-1": 104, "symmetry": "B2 (∥ c)", "relative_intensity": 5, "raman_active": true, "kinetic_energy": "Pt 97%"}, {"frequency_cm-1": 107, "symmetry": "B1", "relative_intensity": null, "raman_active": true, "kinetic_energy": "Pt 90%"}, {"frequency_cm-1": 107, "symmetry": "A1", "relative_intensity": null, "raman_active": true, "kinetic_energy": "Pt 74%, Sb 26%"}, {"frequency_cm-1": 119, "symmetry": "E (⊥ c)", "relative_intensity": 10, "raman_active": true, "kinetic_energy": "Sb 77%", "motion": "stretches Pt–Sb"}, {"frequency_cm-1": 122, "symmetry": "A2", "relative_intensity": null, "raman_active": false, "kinetic_energy": "Pt 95%"}, {"frequency_cm-1": 128, "symmetry": "B1", "relative_intensity": null, "raman_active": true, "kinetic_energy": "Sb 68%, Zr 19%", "motion": "stretches Pt–Sb"}, {"frequency_cm-1": 131, "symmetry": "E (⊥ c)", "relative_intensity": 1, "raman_active": true, "kinetic_energy": "Sb 67%, Pt 16%", "motion": "stretches Pt–Sb"}, {"frequency_cm-1": 141, "symmetry": "E (⊥ c)", "relative_intensity": 4, "raman_active": true, "kinetic_energy": "Sb 63%, Zr 29%", "motion": "stretches Pt–Sb"}, {"frequency_cm-1": 152, "symmetry": "B2 (∥ c)", "relative_intensity": 35, "raman_active": true, "kinetic_energy": "Sb 60%, Pt 38%", "motion": "stretches Pt–Sb"}, {"frequency_cm-1": 158, "symmetry": "E (⊥ c)", "relative_intensity": 69, "raman_active": true, "kinetic_energy": "Sb 55%, Pt 41%", "motion": "stretches Pt–Sb"}, {"frequency_cm-1": 162, "symmetry": "A2", "relative_intensity": null, "raman_active": false, "kinetic_energy": "Sb 75%, Pt 25%", "motion": "stretches Pt–Sb"}, {"frequency_cm-1": 163, "symmetry": "A1", "relative_intensity": null, "raman_active": true, "kinetic_energy": "Sb 74%, Pt 26%", "motion": "stretches Pt–Sb"}, {"frequency_cm-1": 199, "symmetry": "B2 (∥ c)", "relative_intensity": 16, "raman_active": true, "kinetic_energy": "Zr 85%"}, {"frequency_cm-1": 208, "symmetry": "B1", "relative_intensity": null, "raman_active": true, "kinetic_energy": "Zr 71%, Mg 19%"}, {"frequency_cm-1": 209, "symmetry": "E (⊥ c)", "relative_intensity": 100, "raman_active": true, "kinetic_energy": "Zr 57%, Mg 20%, Sb 16%"}, {"frequency_cm-1": 224, "symmetry": "E (⊥ c)", "relative_intensity": 0, "raman_active": true, "kinetic_energy": "Zr 54%, Sb 24%"}, {"frequency_cm-1": 231, "symmetry": "E (⊥ c)", "relative_intensity": 56, "raman_active": true, "kinetic_energy": "Mg 78%, Sb 15%"}, {"frequency_cm-1": 231, "symmetry": "B2 (∥ c)", "relative_intensity": 72, "raman_active": true, "kinetic_energy": "Mg 94%"}, {"frequency_cm-1": 241, "symmetry": "E (⊥ c)", "relative_intensity": 31, "raman_active": true, "kinetic_energy": "Mg 60%, Zr 21%, Sb 19%"}, {"frequency_cm-1": 248, "symmetry": "B1", "relative_intensity": null, "raman_active": true, "kinetic_energy": "Mg 72%, Sb 18%"}]}, "structure": {"cell": {"a": 6.346, "c": 12.727}, "sites": [["Mg", "4a", 0, 0, 0], ["Zr", "4b", 0, 0, 0.5], ["Pt", "8d", 0.2608, 0.25, 0.125], ["Sb", "8c", 0, 0, 0.245]], "relaxed_in": "r²SCAN", "starting_structure": "a calculated one from the Open Quantum Materials Database"}, "ground_state": {"method": "r²SCAN", "program": "dft", "energy_above_hull_meV_per_atom": 0, "magnetic_order": "none"}, "notes_on_the_results": {"notes": ["The Born charges, as means over directions and each element's atoms, are 2.34 for Mg, 1.55 for Zr, −2.80 for Pt and 0.85 for Sb. A line's dipole needn't follow from the mean Born charges, since their principal values run from −3.46 to −1.97 for Pt.", "Spin–orbit coupling may invert the bands, and these values, which leave it out, could then be far off.", "The remaining notes are on the crystal's structure and ground state.", "Without spin–orbit coupling, a narrow gap in r²SCAN of a compound of Sb, Te, Hg or Tl can be too wide as well as too narrow."]}, "run_times": {"this_property": ["r²SCAN DFPT Γ-point phonons, permittivity and Born charges with their ground state (12 atoms, 147 k-points, 10×10×10 k-mesh for the density and further k-points of its own for the field's response): 2.6 min on 16 vCPUs (Intel Xeon)."]}}